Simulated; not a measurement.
{"formula": "C14H10CdN6S2", "space_group": "P-1", "property": "Seebeck coefficient against doping and temperature", "of": {"carriers": "holes"}, "method": {"name": "Boltzmann equation at a constant relaxation time, on r²SCAN's bands with spin–orbit coupling and without rVV10", "program": "The DFT code and BoltzTraP2 26.3.1", "known_error": "In our only tests with gaps over 1 eV in r²SCAN, on three oxides and TiCoSb, whose gaps reach 2.2 eV, it fell short of all 14 measured coefficients, typically by a third."}, "notes": ["BoltzTraP2 interpolated the bands from 229 k-points that symmetry leaves distinct, and misses further points near the edges by about 2 meV.", "Each mass is that of one parabolic band with as many holes and the same conductivity or Seebeck coefficient.", "While one sign of carrier conducts, the coefficient depends on how the relaxation time changes with energy, and not on its length. The second set of values has scattering in proportion to the density of states, which in doped crystals missed measurements by more, nearly always falling short, and sometimes had the wrong sign.", "The highest power factor is sought among the dopings of 10¹⁷ to 10²¹ per cm³ that give the coefficient the carriers' own sign, and leave the Fermi level within 0.5 eV of the gap.", "Doping only moves the Fermi level in the static crystal's bands, which is crude at 10²¹ per cm³. Phonon drag and polarons are left out, and whether the crystal can be so doped or so heated isn't calculated.", "The remaining notes are on the crystal's structure and ground state.", "The gap in r²SCAN+rVV10 is typically 20 to 30% too narrow, by our tests."], "caution": "Some of these results are doubtful; see the notes after them.", "values": {"net_doping_per_cm3": [1e+18, 1e+19, 1e+20, 1e+21], "seebeck_coefficient_microvolt_per_K": {"300 K": [580, 383, 198, 62], "600 K": [698, 500, 305, 128], "900 K": [757, 559, 362, 175]}, "seebeck_coefficient_with_scattering_by_density_of_states_microvolt_per_K": {"300 K": [510, 313, 125, -41], "600 K": [629, 431, 235, 63], "900 K": [699, 501, 304, 124]}, "seebeck_coefficient_by_axis_microvolt_per_K": {"best conducting": {"300 K": [576, 379, 192, 55], "600 K": [693, 495, 300, 124], "900 K": [754, 556, 359, 173]}, "second": {"300 K": [590, 394, 208, 69], "600 K": [708, 510, 315, 137], "900 K": [766, 568, 370, 182]}, "third": {"300 K": [635, 440, 267, 112], "600 K": [733, 534, 337, 139], "900 K": [767, 569, 370, 172]}}, "conductivity_over_relaxation_time_1e18_per_ohm_m_s": {"300 K": [0.022, 0.22, 1.9, 8.4], "600 K": [0.0086, 0.086, 0.81, 5.5], "900 K": [0.0054, 0.054, 0.52, 4.2]}, "conductivity_over_relaxation_time_by_axis_1e18_per_ohm_m_s": {"best conducting": {"300 K": [0.052, 0.51, 4.5, 19], "600 K": [0.02, 0.19, 1.8, 12], "900 K": [0.012, 0.12, 1.2, 9.3]}, "second": {"300 K": [0.011, 0.11, 1.0, 4.9], "600 K": [0.0048, 0.048, 0.46, 3.3], "900 K": [0.0032, 0.032, 0.31, 2.6]}, "third": {"300 K": [0.0024, 0.023, 0.22, 1.9], "600 K": [0.0014, 0.014, 0.14, 1.1], "900 K": [0.00098, 0.0098, 0.096, 0.82]}}, "fermi_level_below_the_valence_band_top_eV": {"300 K": [-0.11, -0.05, 0.01, 0.1], "600 K": [-0.32, -0.2, -0.08, 0.06], "900 K": [-0.54, -0.36, -0.18, 0.01]}, "conductivity_mass_in_electron_masses": {"300 K": [1.3, 1.3, 1.5, 3.3], "600 K": [3.3, 3.3, 3.5, 5.1], "900 K": [5.2, 5.2, 5.4, 6.6]}, "seebeck_mass_in_electron_masses": {"300 K": [2.0, 2.0, 2.0, 2.1], "600 K": [2.4, 2.4, 2.5, 2.4], "900 K": [2.6, 2.6, 2.6, 2.6]}, "highest_power_factor_over_relaxation_time_1e10_W_per_m_K2_s": {"300 K": 7.6, "600 K": 11, "900 K": 13}, "doping_at_that_power_factor_per_cm3": {"300 K": 1e+20, "600 K": 4e+20, "900 K": 9e+20}, "seebeck_coefficient_at_that_power_factor_microvolt_per_K": {"300 K": 171, "600 K": 188, "900 K": 186}, "gap_of_these_bands_eV": 2.13}, "structure": {"cell": {"a": 6.027, "b": 7.908, "c": 8.69, "alpha": 109.84, "beta": 101.44, "gamma": 94.21}, "sites": [["Cd", "1a", 0, 0, 0], ["C", "2i", 0.0836, 0.2871, 0.6393], ["C", "2i", 0.0999, 0.6922, 0.4759], ["C", "2i", 0.1124, 0.7795, 0.6475], ["C", "2i", 0.2221, 0.1071, 0.4064], ["C", "2i", 0.2447, 0.1836, 0.5787], ["C", "2i", 0.2694, 0.5785, 0.4226], ["C", "2i", 0.4904, 0.7855, 0.0125], ["N", "2i", 0.0457, 0.1249, 0.2948], ["N", "2i", 0.3297, 0.1721, 0.0069], ["N", "2i", 0.4262, 0.5554, 0.5348], ["H", "2i", 0.1018, 0.3538, 0.7736], ["H", "2i", 0.2545, 0.7677, 0.7394], ["H", "2i", 0.2603, 0.5131, 0.2881], ["H", "2i", 0.3475, 0.0294, 0.3535], ["H", "2i", 0.3911, 0.1676, 0.6647], ["S", "2i", 0.24, 0.7229, 0.0389]], "relaxed_in": "r²SCAN+rVV10", "starting_structure": "a measured one from the Crystallography Open Database"}, "ground_state": {"method": "r²SCAN+rVV10", "program": "dft", "energy_above_hull_meV_per_atom": 279, "magnetic_order": "none"}, "notes_on_the_results": {"notes": ["The bands have a gap of 2.13 eV, against a gap of 2.13 eV without spin–orbit coupling.", "Within 0.3 eV of their top, the valence bands have maxima at the zone-boundary point k = (0, 0, 0.5) (one valley) and at the zone-boundary point k = (0.5, −0.5, 0) (one valley, 0.08 eV lower). Here k is in the reciprocal axes of the conventional cell. Valleys with a barrier of under 15 meV between them count as one.", "The values without an axis are for grains of all orientations side by side. In so low a symmetry the axes are the conductivity's principal ones, which are found anew at each doping and temperature. It can conduct under 5% as well along the third as it does at best, so the coefficient there is of little use.", "The remaining notes are on the crystal's structure and ground state.", "Its volume ends 5% smaller than in the measured structure from which it began. The calculation leaves out thermal and zero-point expansion."]}, "run_times": {"this_property": ["r²SCAN single point, 2 runs (33 atoms): 6 s (36 k-points) and 13 s (120 k-points) on 16 vCPUs (AMD EPYC).", "r²SCAN single point with band energies, 2 runs (33 atoms, 36 k-points): 13 s (bands at 45 k-points) and 14 s (bands at 144 k-points) on 16 vCPUs (AMD EPYC).", "r²SCAN+SOC single point with band energies, 3 runs (33 atoms, 36 k-points): from 33 s (bands at 62 k-points) to 50 s (bands at 124 k-points) on 16 vCPUs (AMD EPYC), summing to 2.1 min.", "BoltzTraP2, band interpolation and Boltzmann transport (33 atoms, 9 bands, 229 irreducible k-points): 5 s on 4 vCPUs (Intel Xeon).", "BoltzTraP2, band interpolation and search for valleys (33 atoms, 9 bands, 229 irreducible k-points): 3 s on 4 vCPUs (Intel Xeon).", "Together these used 47 vCPU-minutes."]}}